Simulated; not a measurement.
{"formula": "BaZn3Al2", "space_group": "Cmcm", "property": "optical response and colour of a metal", "method": {"name": "r²SCAN", "program": "dft", "known_error": "In our tests on 21 metals, its reflectance near 633 nm missed the measured one by 4 percentage points in the median, but by 19 to 28 in copper, TiN and AuAl₂, and in an earlier test by 38 in VN."}, "notes": ["The spectrum is that of independent particles, without local fields or spin–orbit coupling. The free electrons' damping isn't calculated, but taken as 0.1 eV. The transitions between bands are smeared by 0.1 eV, and their lifetimes, which would smooth peaks and dips, are left out.", "A reflectance is a flat surface's at normal incidence, and the colour is that of its mirror reflection in daylight. They and ε are means over polarisations. The film is free-standing and has that mean ε, and the sunlight is AM1.5G. The sphere is far smaller than the wavelength, and a value for a range is a mean over photon energy.", "The lowest plasmon is taken as the first energy at which ε₁ rises through zero with an ε₂ under 2, or under 5 if that zero is sharp. The strongest peak of energy loss can lie far higher. Over 8 eV ε₁ often grazes zero, so the plasmon can be many eV wide, and another zero could have counted. Its energy hasn't been tested against measurement."], "values": {"unscreened_plasma_energy_of_free_electrons_eV": 3.56, "least_unscreened_plasma_energy_over_polarisations_eV": 3.17, "polarisation_of_plasmon_and_onset": "along c", "lowest_plasmon_eV": 11.1, "interband_onset_eV": null, "reflectance_percent": {"450 nm": 66, "550 nm": 67, "633 nm": 66, "650 nm": 65}, "permittivity_at_633_nm": {"ε1": -7.8, "ε2": 34}, "interband_ε2": {"0.5 eV": 68, "0.75 eV": 45, "1 eV": 39, "1.25 eV": 43, "1.5 eV": 42, "2 eV": 33, "3 eV": 15, "5 eV": 4.2}, "plasmonic_quality_−ε1/ε2_at_633_nm": 0.23, "colour_CIELAB": {"L*": 85, "a*": -1, "b*": 1, "C*": 1}, "sunlight_absorbed_by_an_opaque_piece_percent": 34, "daylight_through_a_10_nm_film_percent": 14, "width_of_hyperbolic_range_eV": 0.0, "absorption_of_a_small_sphere_in_water_um2_per_um3": {"400 to 700 nm": 11, "700 to 1350 nm": 3.4}, "mean_interband_ε2_from_800_to_2500_nm": 45}, "structure": {"cell": {"a": 10.789, "b": 8.34, "c": 5.466}, "sites": [["Ba", "4c", 0, 0.163, 0.25], ["Zn", "4c", 0, 0.584, 0.25], ["Zn", "8g", 0.1863, 0.7778, 0.25], ["Al", "8e", 0.2956, 0, 0]], "relaxed_in": "r²SCAN", "starting_structure": "a calculated one from the Alexandria database"}, "ground_state": {"method": "r²SCAN", "program": "dft", "energy_above_hull_meV_per_atom": 23, "magnetic_order": "none"}, "notes_on_the_results": {"notes": ["The free electrons' plasma energy is 3.56 eV (3.2 along a, 3.3 along b and 4.2 along c). The plasmon is given for light polarised along c, where the crystal conducts best. That polarisation's ε₁ first rises through zero at 1.06 eV, but with an ε₂ of 43 that is too damped to count as a plasmon. The lowest zero that is sharp, or has little loss, is the plasmon at 11.10 eV.", "For light polarised along c, the ε₂ of the transitions between bands is already over 1 at 0.3 eV, the lowest energy that is looked at, so no onset is given. A clear window, in which it stays under 1 just above the plasmon, is looked for only where the plasmon lies under 5 eV.", "At 633 nm, depending on the polarisation, it reflects 61% along a, 65% along b and 70% along c, a contrast of 8 points by the unrounded values.", "The absorption of a small sphere of it in water has no strong, clear peak between 0.5 and 5 eV, but rises to 114 μm² per μm³ by 5 eV. The sphere's plasmon needs ε₁ near −3.5 and a small ε₂.", "From 0.53 eV to 1.05 eV, ε₁ is negative for one polarisation and positive for another, and that is the widest of several such stretches. But to count as hyperbolic it has to be larger in size than ε₂ in both, and no such range is 0.05 eV wide. Within that stretch it comes nearest at 0.72 eV, where ε is −11 + 48i along a, 11 + 41i along b and −16 + 60i along c."]}, "run_times": {"this_property": ["r²SCAN single point with independent-particle optics (12 atoms, 240 k-points, 81 empty bands): 58 min on 4 vCPUs (AMD EPYC)."]}}